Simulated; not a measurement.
{"formula": "FeBPO4(OH)2", "space_group": "P3_221", "property": "band gap", "method": {"name": "HSE06, without phonons or spin–orbit coupling", "program": "dft", "known_error": "In our tests on 44 magnetic insulators of 3d metals, HSE06 missed the measured gap, mostly an edge of absorption, by 0.7 eV on average, and was usually too wide."}, "notes": ["The least direct gap is taken within one spin.", "Excitations within a partly filled d shell can absorb light far below this gap.", "The remaining notes are on the crystal's structure and ground state.", "r²SCAN+U can choose the wrong magnetic order, or give one to a crystal that really has none."], "caution": "The crystal's structure or ground state is in some doubt; see the notes after the results.", "structure": {"cell": {"a": 7.498, "c": 12.875}, "sites": [["Fe", "3a", 0.1383, 0, "2/3"], ["Fe", "3b", 0.2373, 0, "1/6"], ["H", "6c", 0.1153, 0.6414, 0.6664], ["H", "6c", 0.2678, 0.5683, 0.9225], ["B", "6c", 0.2597, 0.5712, 0.4577], ["P", "6c", 0.0656, 0.3199, 0.0965], ["O", "6c", 0.0313, 0.2221, 0.6667], ["O", "6c", 0.077, 0.475, 0.5261], ["O", "6c", 0.0923, 0.8844, 0.5129], ["O", "6c", 0.1709, 0.7512, 0.7171], ["O", "6c", 0.2158, 0.5522, 0.852], ["O", "6c", 0.2504, 0.7342, 0.394]], "relaxed_in": "r²SCAN+U (U = 2.5 eV on Fe)", "starting_structure": "a calculated one from the Materials Project"}, "values": {"band_gap_eV": 4.01, "gap_type": "indirect", "valence_top_at": "L", "conduction_bottom_at": "Γ", "least_direct_gap_eV": 4.05, "least_direct_gap_at": "A", "sizes_of_the_largest_moments_within_atomic_spheres_μB": {"Fe": 3.51}}, "ground_state": {"method": "r²SCAN+U", "program": "dft", "energy_above_hull_meV_per_atom": 0, "band_gap_eV": 3.32, "magnetic_order": "ferromagnetic", "kind_of_order_is_decided_in_this_method": false}, "notes_on_the_results": {"notes": ["Both edges belong to the minority spin.", "The remaining notes are on the crystal's structure and ground state.", "The magnetic order is undecided, since the lowest states are too close to rank with confidence."]}, "run_times": {"this_property": ["HSE06 single point with band energies (66 atoms, 9 k-points, bands at 4 k-points, spin-polarised): 2.6 min on 32 vCPUs (Intel Xeon)."]}}